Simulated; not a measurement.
{"formula": "YAlF6", "space_group": "Fm-3m", "property": "refractive index and optical absorption", "method": {"name": "r²SCAN by independent particles, moved to HSE06's gap, without excitons, local fields, phonons or spin–orbit coupling", "program": "dft", "known_error": "In our tests on 54 crystals with direct gaps over 1.2 eV, it missed the refractive index measured below the gap by 3% on average, while Abbe numbers were about a quarter too high, and absorption near the edge was often only half the measured."}, "notes": ["The onsets rest on HSE06's gap, which is too narrow in such halides, and leave out excitons, which lower a real edge and so take back part of that error. In our tests on five, that gap lay from 1.5 eV under the measured edge of absorption to 0.3 above it.", "The remaining notes are on the crystal's structure and ground state.", "The gap of a halide in r²SCAN is typically 25 to 35% too narrow, by our tests."], "values": {"refractive_index_at_long_wavelengths": 1.36, "electronic_permittivity": 1.85, "refractive_index_at_589_nm": 1.37, "abbe_number": 110, "onset_of_direct_absorption_at_1_per_μm_eV": 10.26, "onset_above_band_gap_eV": 0.69, "onset_of_direct_absorption_at_10_per_μm_eV": 10.5, "direct_absorption_at_589_nm_per_μm": 0, "efficiency_of_an_ideal_solar_cell_0.5_μm_thick_by_direct_absorption_percent": 0.0}, "structure": {"cell": {"a": 7.949}, "sites": [["Y", "4a", 0, 0, 0], ["Al", "4b", 0.5, 0.5, 0.5], ["F", "24e", 0.273, 0, 0]], "relaxed_in": "r²SCAN", "starting_structure": "a calculated one from the Alexandria database"}, "ground_state": {"method": "r²SCAN", "program": "dft", "energy_above_hull_meV_per_atom": 43, "magnetic_order": "none"}, "notes_on_the_results": {"notes": ["Every transition is moved up by 1.39 eV, which makes the least direct gap 9.56 eV, as in HSE06. That is also its band gap.", "The transition across r²SCAN's least direct gap, at Γ, is forbidden or nearly so: its Kane energy 2|p|²/m is under 0.01 eV. The first transition at that point whose mean Kane energy is 1 eV or more lies 0.69 eV higher.", "Direct absorption that is under 1 per μm, but can still matter in a thick piece, begins at the least direct gap of 9.56 eV.", "Up to 17 eV, the mean ε₂, smoothed, has peaks of 2.7 at 11.2 eV, 1.6 at 12.5 eV and 2.1 at 15.2 eV."]}, "run_times": {"this_property": ["HSE06 single point (8 atoms, 4×4×4 k-mesh): 6 s on 16 vCPUs (AMD EPYC).", "r²SCAN single point with independent-particle optics, 2 runs (8 atoms, 5×5×5 k-mesh): 4 s (1 k-point for the optics, 27 empty bands) and 16 s (38 empty bands) on 4 vCPUs (AMD EPYC).", "Together these used 2.9 vCPU-minutes."]}}